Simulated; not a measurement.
{"film": "amorphous In–Ga oxide (In:Ga = 2:1)", "defect": "one added H", "series": "Added H atoms in amorphous In–Ga oxide (In:Ga = 2:1), from site to site", "method": "Plane-wave PAW DFT in our DFT code, at the one k-point (¼, ¼, ¼) and at the film's own fixed lattice. r²SCAN found the structures, with the middle of a smooth cutoff at 330 eV in the searches and then at 540 eV. HSE06, DD-PBE0 and HISS are single points at those structures, at 510 eV. DD-PBE0 has 1/ε∞ = 0.259 of exact exchange, by the film's calculated ε∞, and HISS is a double range-separated hybrid. An even number of electrons was relaxed without spin, and then tested for a lower magnetic state in r²SCAN, but in the hybrids only at saddles with a narrow gap. \"HSE06, relaxed\" is no single point, but has each structure converged again in HSE06. At each charge DFT relaxed starting structures about the site, and for a full shell that stayed there a learned potential proposed more. The lowest form at the site was taken, which needn't be the lowest in the cell. Where hops were searched, it then settled, step by step, into any lower minimum that it reaches with its electrons kept, either over less than 0.2 eV or, if that minimum is no hop away, by a way no higher than its lowest hop. Values are for the settled form unless they say otherwise. H was searched throughout one sphere, of radius 3.5 Å about an O, so its forms lie at different places. At +1 it's a hydroxyl. At −1 it was searched as H⁻ on metal, and separately as a hydroxyl beside two electrons that metals trap within 4.2 Å of the H, and a level takes the lower of those in each method unless it says otherwise. That second search mostly began by drawing two metals together as the O between them made way. It had no learned potential, hops or settling, so how fast its form arises is unknown, and charge 0 wasn't started from it. A hop moves an O or H by over 1.5 Å to another site, or changes what an H is bonded to. It keeps any trapped electrons at every minimum and saddle on its way, and in r²SCAN has a barrier back of at least 0.15 eV. Its barrier is r²SCAN's highest saddle over the start, with no zero-point energy or correction for images. Where it has several, those within 0.1 eV of that one were tested too, and some lower ones, as where its prefactor is large. Its rate adds the waiting time over any of them that lengthens the wait by a quarter or more in some method. An untested one may still be the slowest. A rate is along that one way, and counts no time in any minimum but the start. A hop's end may fall further. A single hop may be undone, so these aren't the activation energies of diffusion. Climbing-image nudged elastic bands (NEBs) ran towards the likeliest neighbouring minima. A saddle was sought at each hump, and any that converged was relaxed down both sides, until saddles, or NEBs with no hump, joined the two ends, or a few rounds had run. The lowest hops found are given, with each sort of end in turn. Rates are from harmonic transition-state theory with quantum modes and no thermal expansion, times Skodje and Truhlar's tunnelling factor for a parabolic barrier. A prefactor is one saddle's rate divided by exp(−barrier/kT), so it includes the zero-point energy, which the barrier leaves out. Every method's rate has r²SCAN's prefactor, in which any other mode within 15 cm⁻¹ of zero counts as 15. The modes are the whole cell's, at the lower cutoff. Structures and charges are r²SCAN's. In, Ga and Zn count as bonded to O within 2.65, 2.35 and 2.5 Å, and to H within 2.45, 2.2 and 2.25. A bond to O is broken or made if it passes that by 0.15 Å on both sides. Coordinates are in Å from the O, the vacant site, the H or the middle of two H.", "film's_making": "The film is modelled by 8 cubic, periodic and stoichiometric cells of 180 atoms, with no surface and no hydrogen of their own. A learned potential cooled each from a melt, at 10 K/ps from 1,900 to 700 K, at no pressure. r²SCAN relaxed the cells to zero pressure, though a cube keeps a shear stress of about 1 GPa, and aged them: it put a vacancy (neutral, and +2) or a proton at each O, or a hydride beside each metal atom, relaxed, undid that and relaxed again, and kept any form that was over 0.04 eV lower with no O–O or metal–metal bond. A wider search can still find lower ones. A sputtered or ALD film isn't made so, and its structure may differ.", "known_errors": "At 34 sites r²SCAN's search was repeated with twice the effort and another seed. Of their 50 lowest barriers, 37 stayed within 0.05 eV. The rest moved by a median of 24%, and three several-fold, mostly as the defect began in another form. At the full cutoff and with opposite finite differences, 12 hops' r²SCAN prefactors moved by 0.08 of a decade (root mean square; 20%), but the harmonic approximation itself wasn't tested. Converged again in cells eight times as large, in r²SCAN at the lower cutoff, 61 barriers moved by 0.10 eV (root mean square; 12% of their mean), and most where the defect rearranges the film widely. Nine more had saddles whose filled level lay over r²SCAN's conduction edge or within 0.3 eV of it, and at least four of those ionised. Even with their electrons kept at the defect, the nine fell by 25% on average (17% in HSE06 at those structures), and two by over 75%. At the same structures, 31 r²SCAN barriers differed in VASP by 0.05 eV (root mean square; 6%). Against the RPA at the same structures, 36 barriers of defects with H were on average 12% lower in r²SCAN, and 7 to 8% in HSE06 and DD-PBE0, while HISS's scattered by 12%. For 24 of bare vacancies, the root mean square difference was 5% in HSE06 and DD-PBE0, 10% in r²SCAN and 14% in HISS. ", "lab_check": "We found no measurement of single hops in a film, or of H⁻'s, so only H⁺'s long-range diffusion was tested. For H⁺ in crystalline In₂O₃, HSE06's diffusivity at 450 °C was 6 times the measured one, within our bar of 30 times, but its activation energy was 44% (0.21 eV) too high, which misses our bar of 25%. In amorphous InGaZnO₄, HSE06's diffusivity (a geometric mean of eight cells) was off from four measured ones by a factor of 12 (from the logarithms' root mean square), within the bar of 30, being about 12 times too low at 100 °C and 19 times too high at 400. Its activation energy was 54% (0.44 eV) over the slope through those four, which misses the bar of 25%, and the other methods' were 46 to 68% over. The search was widened after the first comparison, in which HSE06 had a factor of 14 and 61%. The four are from one study, by way of a later paper's figure, of films rich in H whose ratio we took to be 1:1:1, and don't lie on one line: deuterium's slope up to 200 °C is 0.89 eV, and H's from 300 °C is 1.29. In crystalline ZnO, where we set no bar as measured slopes disagree, HSE06's diffusivity at 300 °C was about 85 times two measured ones, which traps may lower. Models of films' anneals and transistors' drift that were built on like calculations have missed their tests against measurements.", "cell": {"atoms": "In48 Ga24 O108", "side_Å": 13.19, "film's_density_g/cm³": 6.44}, "site": "cell 4, site 86, an O that was chosen at random, apart from its cell's others", "charges": [{"charge": "+1", "start": {"hydrogen_is": "a hydroxyl", "hydrogen": [{"nearest_O_Å": 1.026, "next_O_Å": 1.51, "between_those_O_Å": 2.48, "nearest_O's_metals": "Ga at 1.86 Å (5 O), In at 2.16 Å (5 O)", "Bader_charge_e": 0.63}]}, "search": "33 relaxations at neighbouring places, 63 NEBs and 78 saddles", "hops": [{"hop": "the proton moves to another O", "saddles_on_the_way": 3, "H_moves_Å": [2.35], "film's_change": {"furthest_move": "O by 0.56 Å", "move_over_0.5_Å": "1 O and 1 In", "bonds_made": "1 In–O"}, "saddle": {"its_unstable_mode_moves_most": "H", "hydrogen": [{"nearest_O_Å": 1.203, "next_O_Å": 1.27, "between_those_O_Å": 2.45, "nearest_O's_metals": "In at 2.16 Å (5 O), In at 2.17 Å (5 O), In at 2.23 Å (6 O)", "Bader_charge_e": 0.62}], "atoms_within_3.5_Å_of_the_moving_H_xyz": "H 0.00 0.00 0.00; O -1.00 0.67 -0.06; O 0.86 -0.92 0.17; Ga 0.91 -1.22 2.01; In -0.06 -2.21 -1.36; In -2.23 -0.62 1.28; O 1.21 2.42 -0.59; In -0.53 2.68 0.58; O -1.58 -2.50 0.22; In -2.11 0.86 -1.90; O -0.74 -0.75 2.81; O -1.67 -1.22 -2.28; O 0.65 2.10 2.37; O 1.24 -1.16 -2.88; O 3.42 0.37 -0.30", "imaginary_wavenumber_cm⁻¹": 908}, "end": {"hydrogen_is": "a hydroxyl", "hydrogen": [{"nearest_O_Å": 0.99, "next_O_Å": 1.92, "between_those_O_Å": 2.83, "nearest_O's_metals": "In at 2.19 Å (5 O), In at 2.20 Å (5 O), In at 2.29 Å (6 O)", "Bader_charge_e": 0.62}]}, "end_over_the_start_eV": {"r²SCAN": 0.1, "HSE06": 0.2, "DD-PBE0": 0.21, "HISS": 0.31}, "barrier_eV": {"r²SCAN": 0.27, "HSE06": 0.38, "DD-PBE0": 0.4, "HISS": 0.55, "HSE06, relaxed": 0.38}, "barrier's_range_across_methods": {"eV": 0.29, "percent_of_their_mean": 73}, "zero-point_change_eV": -0.13, "other_saddles_that_slow_it": [{"over_r²SCAN's_highest_eV": {"r²SCAN": -0.14, "HSE06": -0.21, "DD-PBE0": -0.23, "HISS": -0.35}, "imaginary_wavenumber_cm⁻¹": 228, "zero-point_change_eV": 0.0, "prefactor_THz": {"100 °C": 3.7, "250 °C": 4.5, "400 °C": 5.2}}], "rates": {"100 °C": {"prefactor_THz": 440.0, "log10_of_the_rate_per_second": {"r²SCAN": 10.7, "HSE06": 9.4, "DD-PBE0": 9.3, "HISS": 7.2, "HSE06, relaxed": 9.5}, "range_in_decades": 3.5, "H's_rate_over_D's": 1.7}, "250 °C": {"prefactor_THz": 160.0, "log10_of_the_rate_per_second": {"r²SCAN": 11.3, "HSE06": 10.4, "DD-PBE0": 10.3, "HISS": 8.9, "HSE06, relaxed": 10.5}, "range_in_decades": 2.4, "H's_rate_over_D's": 1.4}, "400 °C": {"prefactor_THz": 99.0, "log10_of_the_rate_per_second": {"r²SCAN": 11.6, "HSE06": 10.9, "DD-PBE0": 10.9, "HISS": 9.8, "HSE06, relaxed": 11.0}, "range_in_decades": 1.8, "H's_rate_over_D's": 1.3}}, "notes": ["At the end, relaxing in HSE06 led to another structure, with a move of 0.8 Å, so that has no value.", "Its rates, and H's over D's (in r²SCAN), count the other saddle given too, while the barrier and the prefactor beside them are those of r²SCAN's highest alone. A height over it is from single points at both saddles, as the search left them, with spin tested only at a narrow gap. Relaxed HSE06 takes HSE06's."]}, {"hop": "the proton moves to another O", "saddles_on_the_way": 2, "at_the_highest": "H turns on its O", "H_moves_Å": [2.6], "film's_change": {"furthest_move": "O by 0.48 Å", "bonds_broken": "1 In–O", "bonds_made": "1 In–O"}, "saddle": {"its_unstable_mode_moves_most": "H", "hydrogen": [{"nearest_O_Å": 0.97, "next_O_Å": 2.32, "between_those_O_Å": 2.83, "nearest_O's_metals": "Ga at 1.85 Å (4 O), In at 2.30 Å (6 O)", "Bader_charge_e": 0.57}], "atoms_within_3.5_Å_of_the_moving_H_xyz": "H 0.00 0.00 0.00; O -0.96 0.14 -0.01; Ga -1.26 0.27 1.82; O 1.14 1.84 -0.84; In 0.86 0.33 -2.23; O 1.60 -1.29 1.51; O -0.45 -2.06 -1.86; O 2.26 -0.98 -1.45; In -2.18 -0.61 -1.81; O 0.06 1.33 2.63; O -1.27 -1.39 2.57; In 1.36 -2.80 -0.87; In 2.13 0.44 2.56; O -0.91 0.39 -3.34", "imaginary_wavenumber_cm⁻¹": 454}, "end": {"hydrogen_is": "a hydroxyl", "hydrogen": [{"nearest_O_Å": 0.974, "next_O_Å": 2.09, "between_those_O_Å": 2.67, "nearest_O's_metals": "Ga at 1.90 Å (4 O), In at 2.32 Å (6 O), In at 2.52 Å (5 O)", "Bader_charge_e": 0.59}]}, "end_over_the_start_eV": {"r²SCAN": 0.33, "HSE06": 0.37, "DD-PBE0": 0.37, "HISS": 0.38, "HSE06, relaxed": 0.35}, "barrier_eV": {"r²SCAN": 0.57, "HSE06": 0.6, "DD-PBE0": 0.6, "HISS": 0.62, "HSE06, relaxed": 0.6}, "barrier's_range_across_methods": {"eV": 0.05, "percent_of_their_mean": 9}, "zero-point_change_eV": 0.0, "rates": {"100 °C": {"prefactor_THz": 6.9, "log10_of_the_rate_per_second": {"r²SCAN": 5.1, "HSE06": 4.7, "DD-PBE0": 4.7, "HISS": 4.4, "HSE06, relaxed": 4.8}, "range_in_decades": 0.7, "H's_rate_over_D's": 1.1}, "250 °C": {"prefactor_THz": 8.7, "log10_of_the_rate_per_second": {"r²SCAN": 7.4, "HSE06": 7.1, "DD-PBE0": 7.2, "HISS": 6.9, "HSE06, relaxed": 7.2}, "range_in_decades": 0.5, "H's_rate_over_D's": 1.1}, "400 °C": {"prefactor_THz": 10.0, "log10_of_the_rate_per_second": {"r²SCAN": 8.7, "HSE06": 8.5, "DD-PBE0": 8.5, "HISS": 8.3, "HSE06, relaxed": 8.6}, "range_in_decades": 0.4, "H's_rate_over_D's": 1.1}}}, {"hop": "the proton moves to another O", "saddles_on_the_way": 3, "H_moves_Å": [2.32], "film's_change": {"furthest_move": "In by 1.28 Å", "move_over_0.5_Å": "2 In and 1 O", "bonds_broken": "5 In–O", "bonds_made": "4 In–O"}, "saddle": {"its_unstable_mode_moves_most": "H", "hydrogen": [{"nearest_O_Å": 1.217, "next_O_Å": 1.3, "between_those_O_Å": 2.51, "nearest_O's_metals": "Ga at 1.88 Å (4 O), In at 2.27 Å (6 O), In at 2.56 Å (5 O)", "Bader_charge_e": 0.61}], "atoms_within_3.5_Å_of_the_moving_H_xyz": "H 0.00 0.00 0.00; O -0.03 -1.21 0.14; O 0.20 1.28 -0.03; O -2.43 0.44 -0.11; Ga -0.25 -1.54 1.98; O 2.54 -0.02 -0.45; Ga 1.80 1.53 -1.11; In 1.41 1.39 1.99; In 1.81 -1.58 -1.60; In -1.75 2.23 0.64; In -1.20 -2.44 -1.35; O -0.61 1.79 2.51; O 1.02 -0.55 3.00; O 0.10 -1.46 -2.88; O 0.80 1.69 -2.84", "imaginary_wavenumber_cm⁻¹": 1093}, "end": {"hydrogen_is": "a hydroxyl", "hydrogen": [{"nearest_O_Å": 0.983, "next_O_Å": 1.88, "between_those_O_Å": 2.77, "nearest_O's_metals": "Ga at 1.91 Å (5 O), In at 2.22 Å (7 O)", "Bader_charge_e": 0.62}]}, "end_over_the_start_eV": {"r²SCAN": -0.21, "HSE06": -0.21, "DD-PBE0": -0.21, "HISS": -0.21, "HSE06, relaxed": -0.24}, "barrier_eV": {"r²SCAN": 0.69, "HSE06": 0.85, "DD-PBE0": 0.87, "HISS": 1.12, "HSE06, relaxed": 0.86}, "barrier's_range_across_methods": {"eV": 0.43, "percent_of_their_mean": 49}, "zero-point_change_eV": -0.16, "rates": {"100 °C": {"prefactor_THz": 2100.0, "log10_of_the_rate_per_second": {"r²SCAN": 6.0, "HSE06": 3.8, "DD-PBE0": 3.6, "HISS": 0.2, "HSE06, relaxed": 3.8}, "range_in_decades": 5.8, "H's_rate_over_D's": 4.5}, "250 °C": {"prefactor_THz": 480.0, "log10_of_the_rate_per_second": {"r²SCAN": 8.1, "HSE06": 6.5, "DD-PBE0": 6.3, "HISS": 3.9, "HSE06, relaxed": 6.4}, "range_in_decades": 4.1, "H's_rate_over_D's": 2.7}, "400 °C": {"prefactor_THz": 250.0, "log10_of_the_rate_per_second": {"r²SCAN": 9.2, "HSE06": 8.0, "DD-PBE0": 7.9, "HISS": 6.0, "HSE06, relaxed": 8.0}, "range_in_decades": 3.2, "H's_rate_over_D's": 2.1}}}], "notes": ["It also shifts to and from a neighbouring place, over less than 0.2 eV and with too low a barrier back to count as a hop."]}, {"charge": "−1", "start": {"hydrogen_is": "H on metal", "hydrogen": [{"nearest_O_Å": 2.297, "its_metals": "Ga at 1.68 Å (4 O), In at 1.90 Å (5 O)", "Bader_charge_e": -0.4}]}, "search": "22 relaxations at neighbouring places, 11 NEBs and 20 saddles", "ionising": "It can give electrons to the conduction band, as it becomes a hydroxyl. In r²SCAN the lowest such way found has its top 0.56 eV over the start. That is only an upper bound, and has no rate, since the band lies well over its true edge at this k-point. That way is lower than any hop that was found at this charge, so in r²SCAN it would probably ionise first.", "hops": [{"hop": "H moves among the metals", "saddles_on_the_way": 1, "H_moves_Å": [3.62], "film's_change": {"furthest_move": "In by 0.51 Å", "move_over_0.5_Å": "1 In", "bonds_broken": "1 In–O", "bonds_made": "3 In–O"}, "saddle": {"its_unstable_mode_moves_most": "H", "hydrogen": [{"nearest_O_Å": 2.217, "its_metals": "In at 1.77 Å (5 O)", "Bader_charge_e": -0.34}], "atoms_within_3.5_Å_of_the_moving_H_xyz": "H 0.00 0.00 0.00; In 0.97 -0.29 1.46; O 0.29 1.37 -1.72; Ga -2.21 -0.31 0.69; O -1.16 0.76 1.94; O 0.51 -2.28 0.54; O -2.08 -0.32 -1.15; O 1.47 1.81 1.10; In -0.42 -0.30 -2.72; In -0.57 2.61 0.95; O 1.11 -1.65 -2.28; In 2.21 2.30 -0.80; O -2.34 -1.96 1.52; O 3.25 -1.14 -0.28", "imaginary_wavenumber_cm⁻¹": 107}, "end": {"hydrogen_is": "H on metal", "hydrogen": [{"nearest_O_Å": 2.377, "its_metals": "In at 1.82 Å (5 O), In at 2.20 Å (6 O)", "Bader_charge_e": -0.44}]}, "end_over_the_start_eV": {"r²SCAN": 0.54, "HSE06": 0.54, "DD-PBE0": 0.54, "HISS": 0.54}, "barrier_eV": {"r²SCAN": 0.85, "HSE06": 0.87, "DD-PBE0": 0.87, "HISS": 0.94}, "barrier's_range_across_methods": {"eV": 0.09, "percent_of_their_mean": 10}, "zero-point_change_eV": -0.05, "rates": {"100 °C": {"prefactor_THz": 39.0, "log10_of_the_rate_per_second": {"r²SCAN": 2.1, "HSE06": 1.9, "DD-PBE0": 1.8, "HISS": 0.8}, "range_in_decades": 1.2, "H's_rate_over_D's": 1.3}, "250 °C": {"prefactor_THz": 32.0, "log10_of_the_rate_per_second": {"r²SCAN": 5.3, "HSE06": 5.1, "DD-PBE0": 5.1, "HISS": 4.4}, "range_in_decades": 0.9, "H's_rate_over_D's": 1.2}, "400 °C": {"prefactor_THz": 29.0, "log10_of_the_rate_per_second": {"r²SCAN": 7.1, "HSE06": 7.0, "DD-PBE0": 6.9, "HISS": 6.4}, "range_in_decades": 0.7, "H's_rate_over_D's": 1.1}}}, {"hop": "H moves among the metals", "saddles_on_the_way": 1, "H_moves_Å": [4.07], "film's_change": {"furthest_move": "O by 0.99 Å", "move_over_0.5_Å": "3 O", "bonds_broken": "2 In–O", "bonds_made": "3 In–O and 1 Ga–O"}, "saddle": {"its_unstable_mode_moves_most": "H", "hydrogen": [{"nearest_O_Å": 2.152, "its_metals": "In at 2.01 Å (5 O), In at 2.06 Å (5 O), In at 2.38 Å (6 O)", "Bader_charge_e": -0.43}], "atoms_within_3.5_Å_of_the_moving_H_xyz": "H 0.00 0.00 0.00; In -0.62 0.49 1.85; In -0.26 1.78 -0.99; O 1.12 1.59 0.91; O -1.26 0.13 -1.77; O -0.53 -1.74 1.27; In -1.96 -1.29 -0.34; Ga 1.16 -2.09 0.38; O -2.49 0.41 0.92; O 1.42 -2.11 -1.44; O 2.44 -1.05 1.39; O 1.44 1.68 -2.18; In 3.00 0.90 0.53; O -0.91 3.23 0.38", "imaginary_wavenumber_cm⁻¹": 105}, "end": {"hydrogen_is": "H on metal", "hydrogen": [{"nearest_O_Å": 2.307, "its_metals": "In at 1.84 Å (5 O), In at 2.10 Å (6 O)", "Bader_charge_e": -0.45}]}, "end_over_the_start_eV": {"r²SCAN": 0.34, "HSE06": 0.31, "DD-PBE0": 0.3, "HISS": 0.3}, "barrier_eV": {"r²SCAN": 1.29, "HSE06": 1.31, "DD-PBE0": 1.32, "HISS": 1.44}, "barrier's_range_across_methods": {"eV": 0.14, "percent_of_their_mean": 11}, "zero-point_change_eV": -0.07, "rates": {"100 °C": {"prefactor_THz": 770.0, "log10_of_the_rate_per_second": {"r²SCAN": -2.6, "HSE06": -2.8, "DD-PBE0": -2.9, "HISS": -4.5}, "range_in_decades": 1.9, "H's_rate_over_D's": 1.4}, "250 °C": {"prefactor_THz": 580.0, "log10_of_the_rate_per_second": {"r²SCAN": 2.3, "HSE06": 2.2, "DD-PBE0": 2.1, "HISS": 0.9}, "range_in_decades": 1.4, "H's_rate_over_D's": 1.2}, "400 °C": {"prefactor_THz": 510.0, "log10_of_the_rate_per_second": {"r²SCAN": 5.0, "HSE06": 4.9, "DD-PBE0": 4.9, "HISS": 4.0}, "range_in_decades": 1.1, "H's_rate_over_D's": 1.2}}}], "notes": ["At the start, relaxing in HSE06 led to another structure, with a move of 0.6 Å, so that has no value."]}], "note_on_the_runs": "A run of rough relaxations has up to four, with the time of all and the steps of the longest.", "run_times": ["rough r²SCAN relaxations of a search, in our DFT code, 15 runs (181 atoms): 84 to 630 s each on 8 vCPUs (AMD EPYC, Intel Xeon).", "rough r²SCAN bands, with their saddles and descents, in our DFT code, 74 runs (181 atoms): 114 to 3,396 s each on 8 vCPUs (AMD EPYC, Intel Xeon).", "r²SCAN saddle search and single point, in our DFT code, 6 runs (181 atoms): 249 to 940 s each on 8 vCPUs (AMD EPYC, Intel Xeon).", "single points in HSE06, DD-PBE0, HISS, with the search for lower states, in our DFT code, 10 runs (181 atoms): 42 to 75 s each on one H100.", "HSE06 saddle search and single point, in our DFT code, 5 runs (181 atoms): 31 to 36 s each on one H100.", "r²SCAN relaxation and single point, in our DFT code, 5 runs (181 atoms): 243 to 683 s each on 8 vCPUs (AMD EPYC, Intel Xeon).", "HSE06 relaxation and single point, in our DFT code, 5 runs (181 atoms): 24 to 29 s each on one H100.", "the whole cell's rough r²SCAN force constants, by finite differences, in our DFT code, 9 runs (181 atoms): 232 to 282 s each on one H100.", "single points in r²SCAN, HSE06, DD-PBE0, HISS, with the search for lower states, in our DFT code, 3 runs (181 atoms): 55 to 64 s each on one H100."]}